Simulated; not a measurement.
{"formula": "Li5AlO4", "space_group": "Pmmn", "property": "orbital make-up of the electronic states", "method": {"name": "r²SCAN, with Löwdin's projections of the states", "program": "our DFT code", "known_error": "In our tests on 61 crystals, our DFT code and VASP agreed within 0.05 eV on a centre and 1 point on a share nine times in ten, but another choice of orbitals often changes a share by 10 to 60% of itself, and typically moves a centre by 0.1 eV, or by 0.3 for an early metal's d and 0.7 for a metal's p."}, "notes": ["Our DFT code projects the states on free atoms' orbitals, made orthogonal by Löwdin's method, and our own script averages over energy, so counts and shares are approximate.", "A shell's centre is the mean energy of the middle 80% of its filled states, over all its element's atoms, and its marks are the means around their 10% and 90% points. Its count includes its share of the bonds, so a formally empty shell has one too.", "What a shell has below the lowest energy that is counted, as in the 2s bands of N, O and F, is left out, so its count can be short.", "Energies are from the valence-band top, and states are counted down to −12 eV. A shell may have gaps between its marks, so its centre is a mean and needn't be a level. Weight in a distant band can pull a mark far out, and the centre too.", "The shares of the highest filled and the lowest empty state are means over any states that are degenerate with them. Those within 0.3 eV can differ, since a flatter band nearby can outweigh that state.", "The remaining notes are on the crystal's structure and ground state.", "A real form can lie above another if it is made at high pressure or temperature. DFT can also misrank two forms, as r²SCAN puts rutile above anatase, and hcp Co above bcc.", "The gap in r²SCAN is typically 20 to 30% too narrow, by our tests."], "caution": "Some of these results are doubtful; see the notes after them.", "values": {"filled_shells": {"Al 3p": {"electrons_per_atom": 0.8, "centre_eV": -2.29, "lower_mark_eV": -2.8, "upper_mark_eV": -1.5}, "O 2p": {"electrons_per_atom": 5.4, "centre_eV": -1.19, "lower_mark_eV": -2.9, "upper_mark_eV": -0.2}}, "shares_within_0.3_eV_of_the_valence_band_top_percent": {"O 2p": 97, "the rest": 3}, "shares_within_0.3_eV_of_the_conduction_band_bottom_percent": {"O 2p": 3, "Al 3p": 1, "the rest": 95}, "shares_of_the_highest_filled_state_percent": {"O 2p": 98, "the rest": 2}, "shares_of_the_lowest_empty_state_percent": {"Al 3p": 1, "O 2p": 1, "the rest": 98}}, "structure": {"origin_choice": 2, "cell": {"a": 6.272, "b": 6.386, "c": 4.594}, "sites": [["Li", "2a", 0.25, 0.25, 0.2062], ["Li", "8g", 0.011, 0.5524, 0.2544], ["Al", "2b", 0.25, 0.75, 0.7752], ["O", "4e", 0.25, 0.5173, 0.9847], ["O", "4f", 0.5133, 0.25, 0.4308]], "relaxed_in": "r²SCAN", "starting_structure": "a calculated one from the Materials Project"}, "ground_state": {"method": "r²SCAN", "program": "our DFT code", "energy_above_hull_meV_per_atom": 6, "magnetic_order": "none"}, "notes_on_the_results": {"notes": ["The rest of the states lies in shells that aren't named, such as most elements' outer s, or in no orbital, as between the atoms. At the conduction-band bottom it is so large that the named shells are a poor description. Most metals' empty p shells aren't projected on, so their neighbours' counts and shares take in part of that weight.", "The remaining notes are on the crystal's structure and ground state.", "The crystal lies 6 meV per atom above another structure of this formula, one from the Materials Project in space group Pbca."]}, "run_times": {"this_property": ["Our DFT code, r²SCAN single point with density of states (20 atoms, 96 k-points, 972-point k-mesh for the density of states): 12 s on 16 vCPUs (AMD EPYC)."]}}